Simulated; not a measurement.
{"material": "amorphous SiO₂/largely crystalline HfO₂ with an oxide layer of 75% Ca and 25% Nb", "family": "dipole layers between amorphous silica and largely crystalline hafnia", "design": {"dopant": "Nb", "codopant": "Ca", "share": 75}, "added_cations_1e14_per_cm2": {"Ca": 5.44, "Nb": 1.81}, "method": "Learned potentials made this structure. NEP89 quenched the two films, and PET-MAD relaxed them, and then, with every mass set to 25 u, melted the middle of the stack at 5000 K, held it at 3200 K for 4.5 ps, cooled it to 1400 K in 9 ps and then to 100 K, and relaxed it. r²SCAN at 500 eV (PAW, Γ point, dipole correction) then relaxed it for up to 12 steps, towards 0.12 eV/Å. Atoms tagged 0 stayed where the potentials put them, and those tagged 2 moved as one body. The undoped stacks' and crystalline oxides' values were calculated beforehand in the DFT code, with the same PAW files. A threshold shift is the vacuum step of a blank, which is the same stack with a layer of HfO₂, less this stack's.", "check_against_measurements": "This method missed its check: for six elements, differences between mean shifts were 0.32 V off, where 0.25 was allowed and predicting no change gives 0.44. That supports a large change's direction, and not its size. The other quantities are unchecked. No measured shift was compared for Ca. No measured shift was compared for Nb.", "limits": "There is no silicon channel, gate metal or fixed charge, and the layer was put at the interface by hand. The potentials have no explicit long-range electrostatics. PET-MAD's energies favour large dipoles more than r²SCAN's do, so it probably exaggerates differences between layers. The slab's free faces can set its gap. The melt's height is fixed by an assumed volume for each oxide, which the added thickness mostly repeats.", "note": "This is one small glass. Its step scatters from glass to glass by 0.6 to 1.2 V, depending on the layer, so only the mean of many is a prediction. A state's shares are as the DFT code divides it among the atoms, and another division would give other shares.", "zero_of_the_shifts": "The blank only adds HfO₂ to HfO₂, which should shift nothing, yet its vacuum step lies 0.26 ± 0.05 V from that of the stack with no layer, for an unknown cause. So the zero of these shifts is unsure by about that much, and those from the blank were mostly more negative than the measured ones.", "threshold_shift_of_all_cells_V": {"mean": -0.777, "standard_error": 0.077, "cells": 128, "mean_from_the_stack_with_no_layer": -0.513}, "r2SCAN": {"vacuum_step_hafnia_less_silica_eV": -0.166, "slab_gap_eV": 3.701, "highest_filled_state_shares": {"O": 0.95, "Si": 0.0, "Hf": 0.04, "Nb": 0.0, "Ca": 0.01}, "lowest_empty_state_shares": {"O": 0.31, "Si": 0.01, "Hf": 0.05, "Nb": 0.62, "Ca": 0.01}, "threshold_shift_V": -1.656, "largest_force_left_eV_per_angstrom": 0.045, "dopants": {"Ca": {"effective_coordination_number": 4.89, "oxygen_bond_angstrom": 2.332, "share_of_its_oxygens_on_Si": 0.48, "share_of_its_oxygens_on_Hf": 0.64}, "Nb": {"effective_coordination_number": 4.31, "oxygen_bond_angstrom": 1.903, "share_of_its_oxygens_on_Si": 0.1, "share_of_its_oxygens_on_Hf": 0.7}}, "Si_O_Si_bridges": 43, "oxygens_on_one_Si": 10, "O_O_bonds": 0}, "structure_from_the_learned_potentials": {"cell_angstrom": [10.5, 10.5, 29.0], "elements": "O O Si O O O O O O Si Si Si Si O O Si O Si O O O Si Si O O Si O O Si O O O O Si O Si Si O O Si O O O O O O O O Si O O O Si O O O O Si Si Si Si O Si Si O O O O O Si O O Hf O O Hf O Hf Hf O O O Hf Hf O O Hf O Hf O Hf O O O Hf O Hf O O O O O Hf O O O O O O O O O O O O O O O O Hf O O Hf Hf O O O Hf O O Hf Hf O O O Hf O O Hf Hf O Hf Hf Hf Nb Ca O Ca O O O O O Ca O Nb Ca Ca O Ca O O O", "tags": "1100100101001000111011101110101010011110011010010110010101100001001110102121212121212111222222121111122122221112111121111112112222112222122121221111111111111111111", "positions_angstrom": [[0.135, 2.847, 12.972], [5.894, 8.668, 11.942], [0.344, 5.976, 6.31], [9.718, 9.804, 5.499], [4.473, 0.03, 17.752], [4.152, 6.838, 7.997], [7.251, 0.693, 5.383], [9.19, 4.384, 11.227], [0.529, 8.757, 7.618], [6.84, 9.965, 11.517], [0.458, 9.596, 8.99], [3.5, 6.407, 6.57], [3.091, 5.404, 11.26], [6.832, 5.11, 6.86], [0.654, 3.058, 8.042], [5.507, 4.121, 6.729], [6.881, 10.252, 9.908], [9.648, 9.204, 12.91], [8.03, 5.656, 9.334], [6.113, 8.684, 8.003], [1.964, 2.603, 10.079], [5.073, 3.707, 9.819], [7.693, 4.982, 10.837], [4.323, 5.068, 6.113], [0.652, 9.818, 12.527], [2.036, 10.02, 11.648], [5.974, 2.999, 13.822], [5.189, 3.599, 8.237], [0.656, 2.082, 9.323], [5.562, 2.706, 5.857], [7.36, 5.827, 12.173], [8.28, 10.356, 7.586], [6.15, 0.731, 12.285], [6.818, 10.139, 8.27], [4.544, 0.043, 5.467], [3.012, 2.466, 11.285], [10.353, 3.232, 14.565], [4.317, 8.366, 9.993], [9.864, 8.859, 9.865], [5.759, 1.071, 6.02], [3.595, 9.379, 7.617], [1.7, 6.021, 10.927], [6.519, 3.919, 10.539], [9.48, 6.137, 7.24], [4.464, 2.391, 10.552], [8.721, 3.647, 7.591], [3.735, 7.748, 5.608], [1.784, 9.654, 10.102], [0.486, 8.895, 5.983], [9.984, 2.079, 10.454], [9.58, 7.577, 12.765], [1.92, 6.02, 6.788], [4.563, 8.34, 8.421], [8.189, 2.277, 12.424], [1.916, 9.595, 5.539], [4.106, 4.978, 10.06], [0.292, 7.362, 5.414], [4.387, 8.15, 11.58], [6.903, 1.797, 13.28], [8.717, 0.44, 6.115], [3.476, 9.358, 5.989], [0.119, 4.393, 5.832], [10.071, 3.192, 6.826], [9.528, 2.87, 11.786], [9.642, 1.796, 6.113], [0.574, 0.648, 8.614], [3.208, 9.047, 12.242], [2.607, 1.059, 12.02], [4.109, 6.562, 12.051], [8.234, 5.179, 7.728], [8.34, 9.79, 12.128], [5.866, 0.78, 7.616], [6.655, 5.946, 22.09], [2.908, 2.388, 16.279], [4.906, 7.06, 21.799], [6.766, 2.023, 18.603], [6.654, 4.574, 23.562], [5.001, 9.601, 19.486], [1.408, 3.283, 23.19], [3.055, 3.927, 12.118], [3.157, 4.574, 23.561], [5.978, 5.228, 17.673], [8.407, 8.533, 23.186], [6.573, 7.114, 17.102], [1.409, 9.788, 21.603], [1.542, 8.276, 16.809], [8.606, 9.551, 19.183], [8.17, 0.591, 17.814], [3.155, 5.946, 22.088], [3.156, 9.824, 23.562], [10.156, 0.7, 22.086], [10.156, 4.576, 23.563], [3.156, 2.133, 23.617], [6.656, 7.383, 23.615], [1.554, 4.77, 19.392], [1.408, 4.538, 21.606], [8.663, 6.188, 14.071], [9.784, 6.835, 15.496], [6.626, 8.554, 18.768], [3.836, 5.045, 15.273], [8.458, 3.375, 18.058], [8.404, 4.538, 21.607], [8.407, 3.282, 23.19], [10.173, 5.469, 19.877], [10.156, 2.135, 23.614], [3.155, 7.382, 23.613], [4.906, 1.811, 21.8], [10.156, 7.386, 23.614], [9.569, 9.671, 14.478], [10.212, 1.948, 15.549], [3.177, 8.637, 19.065], [8.405, 9.788, 21.602], [7.249, 0.943, 14.627], [10.104, 0.374, 19.84], [6.064, 2.265, 16.831], [10.384, 8.32, 19.306], [8.406, 7.062, 21.798], [3.247, 5.666, 20.019], [6.618, 0.403, 19.924], [10.32, 7.174, 17.359], [4.56, 7.613, 16.861], [6.861, 8.768, 15.89], [8.161, 10.132, 15.888], [6.656, 0.697, 22.09], [1.618, 0.298, 17.785], [1.175, 5.512, 17.484], [10.156, 9.826, 23.556], [1.407, 8.533, 23.186], [4.906, 9.784, 21.605], [1.408, 1.814, 21.799], [8.214, 4.941, 19.386], [1.4, 9.676, 19.488], [4.907, 4.536, 21.604], [6.657, 2.133, 23.616], [6.657, 9.824, 23.561], [4.907, 8.53, 23.188], [4.759, 2.527, 19.156], [8.406, 1.814, 21.798], [3.156, 0.697, 22.09], [3.065, 1.874, 18.352], [1.406, 7.063, 21.798], [5.025, 4.603, 19.397], [10.155, 5.948, 22.09], [4.907, 3.282, 23.188], [2.569, 4.318, 16.265], [7.238, 3.923, 16.076], [1.11, 4.138, 15.032], [10.155, 1.868, 17.961], [6.572, 5.979, 20.038], [3.282, 9.959, 15.407], [8.427, 6.421, 17.888], [1.38, 2.82, 19.048], [9.274, 9.014, 17.253], [10.216, 6.846, 10.582], [9.039, 4.234, 14.507], [3.297, 8.938, 16.959], [4.831, 1.202, 15.419], [5.375, 5.173, 13.542], [3.103, 0.533, 19.999], [1.099, 0.053, 15.352], [6.791, 3.536, 19.886], [6.98, 6.1, 15.13], [3.284, 4.162, 18.079]]}, "structure_after_r2SCAN": {"cell_angstrom": [10.5, 10.5, 29.0], "elements": "O O Si O O O O O O Si Si Si Si O O Si O Si O O O Si Si O O Si O O Si O O O O Si O Si Si O O Si O O O O O O O O Si O O O Si O O O O Si Si Si Si O Si Si O O O O O Si O O Hf O O Hf O Hf Hf O O O Hf Hf O O Hf O Hf O Hf O O O Hf O Hf O O O O O Hf O O O O O O O O O O O O O O O O Hf O O Hf Hf O O O Hf O O Hf Hf O O O Hf O O Hf Hf O Hf Hf Hf Nb Ca O Ca O O O O O Ca O Nb Ca Ca O Ca O O O", "tags": "1100100101001000111011101110101010011110011010010110010101100001001110102121212121212111222222121111122122221112111121111112112222112222122121221111111111111111111", "positions_angstrom": [[0.14, 2.815, 12.763], [5.86, 8.682, 11.94], [0.344, 5.976, 6.31], [9.718, 9.804, 5.499], [4.508, 0.102, 17.402], [4.152, 6.838, 7.997], [7.251, 0.693, 5.383], [9.195, 4.44, 11.133], [0.529, 8.757, 7.618], [6.789, 9.977, 11.488], [0.458, 9.596, 8.99], [3.5, 6.407, 6.57], [3.089, 5.408, 11.232], [6.832, 5.11, 6.86], [0.654, 3.058, 8.042], [5.507, 4.121, 6.729], [6.842, 10.266, 9.887], [9.643, 9.215, 12.729], [8.004, 5.702, 9.283], [6.113, 8.684, 8.003], [1.916, 2.607, 10.088], [5.087, 3.705, 9.816], [7.679, 5.008, 10.767], [4.323, 5.068, 6.113], [0.634, 9.882, 12.407], [2.045, 10.034, 11.587], [5.952, 3.083, 13.631], [5.189, 3.599, 8.237], [0.638, 2.079, 9.301], [5.562, 2.706, 5.857], [7.33, 5.889, 12.051], [8.28, 10.356, 7.586], [6.086, 0.754, 12.217], [6.818, 10.139, 8.27], [4.544, 0.043, 5.467], [2.994, 2.481, 11.264], [10.385, 3.248, 14.344], [4.307, 8.381, 9.983], [9.857, 8.876, 9.86], [5.759, 1.071, 6.02], [3.595, 9.379, 7.617], [1.713, 6.01, 10.824], [6.561, 3.89, 10.468], [9.48, 6.137, 7.24], [4.439, 2.401, 10.52], [8.721, 3.647, 7.591], [3.735, 7.748, 5.608], [1.808, 9.637, 10.044], [0.486, 8.895, 5.983], [9.88, 2.1, 10.307], [9.612, 7.596, 12.55], [1.92, 6.02, 6.788], [4.563, 8.34, 8.421], [8.133, 2.322, 12.228], [1.916, 9.595, 5.539], [4.162, 4.996, 10.079], [0.292, 7.362, 5.414], [4.36, 8.16, 11.567], [6.878, 1.87, 13.125], [8.717, 0.44, 6.115], [3.476, 9.358, 5.989], [0.119, 4.393, 5.832], [10.071, 3.192, 6.826], [9.488, 2.899, 11.641], [9.642, 1.796, 6.113], [0.574, 0.648, 8.614], [3.171, 9.042, 12.21], [2.627, 1.055, 11.974], [4.067, 6.586, 12.023], [8.234, 5.179, 7.728], [8.302, 9.815, 12.031], [5.866, 0.78, 7.616], [6.734, 6.069, 21.739], [2.978, 2.488, 15.964], [4.985, 7.182, 21.448], [6.822, 2.118, 18.303], [6.732, 4.696, 23.211], [5.045, 9.704, 19.16], [1.486, 3.405, 22.839], [3.024, 3.937, 12.08], [3.236, 4.696, 23.21], [6.002, 5.28, 17.333], [8.485, 8.655, 22.835], [6.603, 7.189, 16.852], [1.488, 9.91, 21.252], [1.55, 8.369, 16.565], [8.657, 9.658, 18.913], [8.22, 0.674, 17.53], [3.234, 6.069, 21.736], [3.234, 9.946, 23.211], [10.235, 0.822, 21.735], [10.235, 4.698, 23.212], [3.235, 2.255, 23.266], [6.735, 7.505, 23.264], [1.634, 4.855, 19.073], [1.486, 4.66, 21.255], [8.736, 6.219, 13.888], [9.861, 6.874, 15.274], [6.67, 8.658, 18.464], [3.807, 5.227, 14.991], [8.507, 3.453, 17.743], [8.483, 4.66, 21.256], [8.485, 3.405, 22.838], [10.254, 5.6, 19.504], [10.235, 2.257, 23.263], [3.234, 7.505, 23.261], [4.985, 1.934, 21.448], [10.235, 7.508, 23.263], [9.563, 9.65, 14.295], [10.254, 1.962, 15.306], [3.235, 8.732, 18.759], [8.483, 9.91, 21.251], [7.305, 1.059, 14.457], [10.177, 0.485, 19.51], [6.077, 2.322, 16.553], [10.433, 8.42, 19.045], [8.484, 7.184, 21.447], [3.319, 5.785, 19.67], [6.674, 0.499, 19.598], [10.364, 7.231, 17.154], [4.593, 7.681, 16.57], [6.873, 8.802, 15.587], [8.162, 10.168, 15.662], [6.734, 0.819, 21.738], [1.679, 0.385, 17.46], [1.238, 5.592, 17.167], [10.234, 9.948, 23.204], [1.486, 8.655, 22.835], [4.984, 9.907, 21.254], [1.486, 1.937, 21.448], [8.278, 5.015, 19.073], [1.459, 9.769, 19.16], [4.986, 4.658, 21.253], [6.736, 2.255, 23.264], [6.735, 9.946, 23.21], [4.985, 8.653, 22.837], [4.811, 2.618, 18.843], [8.484, 1.936, 21.447], [3.234, 0.819, 21.739], [3.127, 1.97, 18.015], [1.484, 7.185, 21.446], [5.076, 4.69, 19.068], [10.234, 6.07, 21.739], [4.986, 3.404, 22.837], [2.59, 4.42, 15.973], [7.259, 3.958, 15.802], [1.128, 4.182, 14.757], [10.21, 1.953, 17.659], [6.642, 6.088, 19.672], [3.277, 9.994, 15.093], [8.462, 6.494, 17.596], [1.442, 2.915, 18.708], [9.299, 9.068, 16.998], [10.234, 6.81, 10.44], [9.071, 4.245, 14.269], [3.33, 9.003, 16.656], [4.815, 1.248, 15.155], [5.43, 5.294, 13.435], [3.171, 0.633, 19.652], [1.073, 0.017, 15.119], [6.841, 3.634, 19.585], [7.055, 6.161, 14.915], [3.338, 4.249, 17.768]]}, "run_times": ["melt and quench of 2 cells with the learned potential PET-MAD, 64 runs (163 atoms): 3,437 to 7,328 s each on 4 vCPUs (AMD EPYC).", "r²SCAN relaxation, 128 runs (163 atoms): 124 to 927 s each on 16 vCPUs (AMD EPYC, Intel Xeon).", "HSE06 single point, 4 runs (163 atoms): 582 to 1,084 s each on 16 vCPUs (AMD EPYC, Intel Xeon)."]}